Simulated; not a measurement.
{"formula": "KAg11V4O16", "space_group": "Pbca", "property": "a calculation that gave no result", "of": "relaxed structure and ground state", "method": {"name": "optB88-vdW", "program": "VASP 6.6.1", "in_general": "The crystal is relaxed with density functional theory in VASP, a plane-wave PAW code, using optB88-vdW, a nonlocal van der Waals functional, with spin. DFT starts from a learned potential's guess (PET-MAD or PET-OMat) where that lies near the starting structure, and from the starting structure too where the guess goes far. A few collinear magnetic orders are tried wherever a moment survives, and the relaxation keeps the starting symmetry unless such an order lowers it. All this is at 0 K, for perfectly ordered crystals, without zero-point energy, spin–orbit coupling or a Hubbard U. VASP gives the energies, forces and stresses, and our own optimiser moves the atoms and the cell, with the stress corrected for the finite cutoff."}, "notes": ["Its times may leave out other runs that it had begun."], "structure": {"relaxed_in": null, "starting_structure": "a measured one from the Crystallography Open Database", "before_relaxation": {"space_group": "Pbca", "cell": {"a": 10.545, "b": 16.533, "c": 10.629}, "sites": [["K", "4a", 0, 0, 0], ["Ag", "4b", 0, 0, 0.5], ["Ag", "8c", 0.0185, 0.133, 0.2771], ["Ag", "8c", 0.0263, 0.632, 0.7862], ["Ag", "8c", 0.2149, 0.6259, 0.9903], ["Ag", "8c", 0.2156, 0.1233, 0.4781], ["Ag", "8c", 0.2449, 0.2462, 0.7547], ["V", "8c", 0.0012, 0.2316, 0.9866], ["V", "8c", 0.2405, 0.001, 0.7363], ["O", "8c", 0.0813, 0.6674, 0.421], ["O", "8c", 0.0836, 0.0002, 0.6836], ["O", "8c", 0.0892, 0.2055, 0.5844], ["O", "8c", 0.104, 0.1804, 0.8909], ["O", "8c", 0.104, 0.7136, 0.1089], ["O", "8c", 0.185, 0.0844, 0.1836], ["O", "8c", 0.1846, 0.5846, 0.6779], ["O", "8c", 0.2436, 0.0029, 0.8977]]}}, "notes_on_the_results": {"notes": ["It was stopped before it finished."]}, "run_times": {"this_calculation": ["The learned potential PET-OMat, first guess at the structure, which DFT may not use (128 atoms): 26 s on 4 vCPUs (AMD EPYC).", "VASP, optB88-vdW single point, 8 runs (128 atoms): from 59 min (8 k-points, light settings) to 2.9 h (16 k-points) on 32 vCPUs (AMD EPYC), summing to 17 h.", "The learned potential PET-OMat, finite-difference Hessian to precondition DFT's relaxation, 2 runs (128 atoms): 36 to 54 s each on 4 vCPUs (AMD EPYC).", "VASP, optB88-vdW relaxation, 2 runs (128 atoms): 6.6 h (4 k-points, 6 steps) and 8.2 h (8 k-points, 8 steps) on 32 vCPUs (AMD EPYC).", "VASP, optB88-vdW single point with band energies, unfinished (128 atoms, 18 k-points): 10 h on 32 vCPUs (AMD EPYC).", "Together these used 1350 vCPU-hours."]}}